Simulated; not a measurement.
{"formula": "V3Al2C", "space_group": "P4_132", "property": "surface energy and work function", "of": {"face": "(1 1 1)", "terminations": ["V3C, with Al at 0.31 Å beneath it as cut", "Al, with 3 Al at 0.43 Å beneath it as cut"]}, "method": {"name": "r²SCAN on a slab", "program": "dft", "known_error": "In our r²SCAN tests, work functions were 0.2 eV too low on average and up to 0.7 (37 faces of 16 crystals), and five elements' mean surface energies within 21% of measurement; compounds' are untested."}, "notes": ["The surface stress is rough: in our test on one face of a metal, it went from 0.8 to 1.9 N/m with the mesh and the thickness.", "The cut breaks 35.4 V–Al (2.73 to 2.83 Å), 15.7 V–V (2.73 to 2.81 Å), 7.9 V–C (2.07 Å) and 3.9 Al–Al (2.47 Å) bonds per nm², for the two new faces together.", "The slab's two sides differ, so its energy and stress are their means, and any pair of numbers is in the order of the terminations.", "The slab is bare and stoichiometric. A learned potential (PET-OMat) chose its cut and starting positions, from which r²SCAN relaxed it, with its middle held. A reconstruction may have been missed, and no other thickness was tried."], "structure": {"cell": {"a": 6.639}, "sites": [["V", "12d", 0.125, 0.207, 0.457], ["Al", "8c", 0.0683, 0.0683, 0.0683], ["C", "4a", 0.375, 0.375, 0.375]], "relaxed_in": "r²SCAN", "starting_structure": "a guess, made by putting other elements into another crystal's structure, and relaxing or resizing it with learned potentials", "slab": {"atoms": 72, "thickness_A": 11.5, "surface_cell": {"a": 9.39, "b": 9.39, "gamma": 60.0}}}, "values": {"mean_surface_energy_J_per_m2": 2.62, "work_function_eV": [3.75, 4.59], "mean_tensile_surface_stress_averaged_over_directions_N_per_m": 2.4, "outer_atoms_move_out_from_slab_middle_A": [{"C": -0.4, "V": -0.22}, {"Al": 0.01}]}, "ground_state": {"method": "r²SCAN", "program": "dft", "energy_above_hull_meV_per_atom": 26, "magnetic_order": "none"}, "notes_on_the_results": {"notes": ["Another cut of this face gives 2.54 J/m², as the mean of its two sides."]}, "run_times": {"this_property": ["The learned potential PET-OMat, first guess at the structure, which DFT may not use (24 atoms): 8 s on 4 vCPUs (Intel Xeon).", "The learned potential PET-OMat, screening and relaxations of candidate slabs, 4 runs: from 56 s (at most 112 atoms, 1 face) to 3.4 min (at most 112 atoms, 5 faces) on 16 vCPUs (AMD EPYC), summing to 9.5 min.", "r²SCAN relaxation in a fixed cell, 5 runs (cell with vacuum, 6 steps): from 79 s (72 atoms, 16 k-points) to 3.7 min (96 atoms, 16 k-points) on 16 vCPUs (Intel Xeon), summing to 11 min.", "r²SCAN single point, 9 runs: from 29 s (24 atoms, 810 k-points) to 4.6 min (96 atoms, 36 k-points, cell with vacuum) on 16 vCPUs (Intel Xeon), summing to 16 min.", "Together these used 9.8 vCPU-hours.", "These runs were for 5 cuts of its faces together."]}}